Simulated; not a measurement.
{"title": "XeF₂ breaking its Xe–F bond, on bare Re(0001)", "sort": "an etchant's dissociation", "process": "chemical etching, by neutral molecules or atoms in a vacuum, with no ions, light or solvent", "equation": "the surface + XeF₂(g) → F (on 1 Re) + XeF (on 3 Re)", "notation": "A star marks an atom that is bound to the rest of the solid, a dot a dangling bond, and (g) one molecule or atom in the gas.", "surface": "bare Re(0001).", "molecules": ["XeF₂, xenon difluoride"], "series": [{"series": "A molecule breaks one of its bonds on a bare surface (the surface: bare Re(0001))", "what_changes": "the etchant", "here": "XeF₂"}, {"series": "A molecule breaks one of its bonds on a bare surface (the etchant: XeF₂)", "what_changes": "the surface and its site", "here": "bare Re(0001)"}], "method": {"slab": "The slab was cut from the bulk crystal, with 4 atomic layers. The lowest 2 are held at the bulk's places. For this record DFT relaxed all but the 32 held atoms of the slab's 64 (Re₆₄), in a periodic cell of 11.01 by 11.01 Å at 120° (1.05 nm²) that is 25 Å high.", "dft": "Plane-wave PAW DFT, with a cutoff of 570 eV (around which the plane waves fade out), a 3×3 mesh of k-points centred on Γ, Gaussian smearing of 0.2 eV and a dipole correction. Each gas is one molecule in a box, at the same cutoff. Structures were converged on r²SCAN+rVV10's own forces, to 0.03 eV/Å unless a doubt says otherwise, by our optimiser, in which a learned potential only chooses the next point. Each energy is then a single point with a search for lower electronic states, magnetic ones included. The values in rev-vdW-DF2 and RPBE are such single points on r²SCAN+rVV10's structures, and not those methods' own minima or saddles. RPBE has no dispersion term, so can put a state that dispersion binds, as it does a large adsorbed molecule, far too high.", "search": "Paths were searched with the potential PET-MAD (PET-MAD-S 1.6, learned from r²SCAN without spin), with D3(BJ) added. From 1 choice of reacting atoms it relaxed 80 poses with the bonds half made, tried to climb from 16 of them to saddles, and drove the bonds from 10 other starts, and found 10 paths, repeats included. One of the lowest paths was then tried in DFT. A lower path, or another reaction altogether, may exist. Any barrier between the gas and the path's start wasn't searched for in DFT. Beside those counts, a second search from 38 new starts, with another learned potential, offered DFT no further path. The lowest product was sought from poses of the whole gas, and then by 404 relaxations in another learned potential, with the fragments set down at random sites or as in like cases' products. DFT relaxed 4 of the forms that those searches gave. The times that are listed leave out those searches' runs on the potentials.", "zero_point_terms": "They are harmonic, from the vibrations of 4 atoms at and around the reacting bonds, with all the others held."}, "known_errors": ["This sort of step hasn't been checked against measurements. Where 17 saddles from the same search were set against experiments, mostly for small molecules on silicon and metals, r²SCAN+rVV10's energy from the gas was off by 0.38 eV on average (70% of their mean size), and too low in 16. In a related check of 14 measured bonds of H, O, Cl and I atoms to metals, r²SCAN+rVV10 overbound by a mean 12% (28% in the four with a halogen), where RPBE erred by 5%.", "In a random 44 steps with a whole barrier, a harder search from another seed moved that by a mean 0.04 eV (3%), and lowered no highest saddle by over 0.05 eV, but in two it found only a barrier 0.3 or 0.5 eV (5 or 48%) higher. Of eight with a partial or stray path, it lowered one by 1.05 eV (75% of those barriers' mean). Of 11 with no barrier, it gave a saddle in one. ", "Energies are electronic ones, extrapolated to no smearing, with no zero-point, thermal or entropy terms and no spin–orbit coupling. They hold for this slab and coverage, and the slab's size wasn't varied for this case."], "reacting_bonds": {"mechanism_searched": "One Xe–F bond parts. The halves were drawn towards open atoms of the surface, but are free to end anywhere, or to part further.", "site_and_mechanism": "with only F drawn to Re", "bonds_to_break": ["F66–Xe65"], "pairs_that_the_search_drew_together": ["Re49–F66"]}, "outcome": "No barrier was found along this path. DFT followed it downhill to the reacted state. It starts 0.26 eV below the reactants apart, with the gas's nearest atom 3.4 Å from one of the surface's. The lowest product found with no other bond of the gas parted is F (on 3 Re) + XeF (on 3 Re).", "values": [{"quantity": "barrier from the path's start to its end", "definition": "No saddle was found, in r²SCAN+rVV10. The other methods didn't test that.", "eV": {"r²SCAN+rVV10": 0.0}}, {"quantity": "reaction energy", "definition": "The energy of the path's end less that of the reactants apart. It's negative where the step releases energy. The product is the minimum in which this path ends, and may not be the lowest.", "eV": {"r²SCAN+rVV10": -2.76, "rev-vdW-DF2": -2.42, "RPBE": -1.84}, "agreement": "The slab's 2 methods with dispersion agree on the sign, and span 0.34 eV, or 12% of r²SCAN+rVV10's value. RPBE, without dispersion, has the same sign as r²SCAN+rVV10.", "zero_point_term_to_add_eV": {"r²SCAN+rVV10": -0.01}}, {"quantity": "reaction energy to the lowest product found", "definition": "The energy of the same bond's splitting, to the lowest product of a separate search over sites and conformers, which a learned potential proposed and DFT relaxed. No path to that product was calculated. This case's series take this value. In it Xe65 is bonded to F67, Re61, Re57 and Re62; F66 is bonded to Re52, Re49 and Re64. r²SCAN+rVV10 chose that product, and in RPBE the record's other one is lower.", "eV": {"r²SCAN+rVV10": -3.01, "rev-vdW-DF2": -2.55, "RPBE": -1.75}, "agreement": "The slab's 2 methods with dispersion agree on the sign, and span 0.46 eV, or 15% of r²SCAN+rVV10's value. RPBE, without dispersion, has the same sign as r²SCAN+rVV10."}], "states": {"about": "All of these are r²SCAN+rVV10's, unless a key names another method. An atom's number is its place in the cell, and a bonded neighbour is any atom within about 1.3 times the sum of the covalent radii, which at a saddle can be a mere contact. Energies count from the surface before the step, with any arriving gas far away. Where a molecule has no bound empty level, its LUMO is a state of its box. A d band's centre is taken from 10 eV below the Fermi level to 5 eV above. The dipole is the whole cell's, and is positive where its positive end is on top.", "in_order": [{"state": "the surface before the step", "is": "a minimum", "bonded_neighbours_Å": {"Re49": "9 Re at 2.62 to 2.75"}, "bader_charges_e": {"Re49": -0.08}, "work_function_eV": 5.12, "d_band_centres_from_the_fermi_level_eV": {"Re49": -0.62}, "dipole_e_Å": 0.11}, {"state": "the arriving gas", "is": "a molecule of XeF₂", "lengths_Å": {"F66–Xe65": 1.99}, "bonded_neighbours_Å": {"Xe65": "F66 1.99, F67 1.99", "F66": "Xe65 1.99"}, "bader_charges_e": {"Xe65": 1.21, "F66": -0.6}, "homo_lumo_gap_eV": {"r²SCAN+rVV10": 4.71}}, {"state": "the path's start", "is": "no minimum, but the point from which DFT's free relaxation began, as the potential's search placed it", "energy_eV": -0.26, "lengths_Å": {"F66–Xe65": 2.01, "Re49–F66": 3.41}}, {"state": "the path's end", "is": "a minimum", "energy_eV": -2.76, "lengths_Å": {"F66–Xe65": 4.18, "Re49–F66": 1.89}, "bonded_neighbours_Å": {"Re49": "F66 1.89, 9 Re at 2.75 to 2.85", "Xe65": "F67 2.19, Re63 3.05, Re51 3.05, Re52 3.08", "F66": "Re49 1.89"}, "bader_charges_e": {"Re49": 0.38, "Xe65": 0.39, "F66": -0.63, "sum over the atoms from the gas": -0.89}, "work_function_eV": 6.53, "dipole_e_Å": -0.71, "other_bonds_since_the_reactants": "Re51–Xe65, Re52–Xe65 and Re63–Xe65 formed"}]}, "structures": {"about": "Positions in Å of the reacting groups and the atoms that hold them, with the vacuum along +z. The minima and saddles are r²SCAN+rVV10's. The slab is periodic in its plane, so two bonded atoms may be printed a cell apart.", "the path's start": "Re49 1.38 0.79 12.62; Re51 4.13 -3.97 12.61; Re52 2.75 -1.59 12.61; Re63 1.38 -3.97 12.61; Xe65 2.34 -0.91 17.49; F66 1.54 0.15 15.97; F67 3.12 -1.95 19.01", "the path's end": "Re49 1.38 0.79 12.91; Re51 4.15 -3.98 12.64; Re52 2.75 -1.58 12.59; Re63 1.36 -3.97 12.63; Xe65 2.74 -3.17 15.22; F66 1.39 0.77 14.80; F67 2.73 -3.15 17.42"}, "run_times": ["search for the step's paths with the learned potential PET-MAD and D3(BJ) (67 atoms): 537 s on 16 vCPUs (AMD EPYC).", "starts for a second search with the learned potential PET-MAD and D3(BJ) (67 atoms): 173 s on 8 vCPUs (Intel Xeon).", "searches for saddles and their ends with a learned potential, and not DFT (67 atoms): 24 s on one shared H100.", "r²SCAN+rVV10 relaxation, with the learned potential PET-MAD choosing the steps, 5 runs (64 to 67 atoms): 285 to 1,666 s each on 16 vCPUs (AMD EPYC 9755, Intel Xeon, Intel Xeon 6975P-C).", "r²SCAN+rVV10 single point, with a search for lower electronic states, 7 runs (64 to 67 atoms): 557 to 1,221 s each on 16 vCPUs (AMD EPYC, AMD EPYC 9755, Intel Xeon 6975P-C).", "r²SCAN+rVV10 relaxation of a molecule in the DFT code, with the learned potential PET-MAD choosing the steps (3 atoms): 23 s on 8 vCPUs (AMD EPYC).", "r²SCAN+rVV10 single point of a molecule in the DFT code, with a search for lower electronic states (3 atoms): 21 s on 8 vCPUs (AMD EPYC).", "r²SCAN+rVV10 search for saddles and their ends in the DFT code, with the learned potential PET-MAD choosing the steps (67 atoms): 5,337 s on 16 vCPUs (Intel Xeon).", "rev-vdW-DF2 single point, with a search for lower electronic states, 3 runs (64 to 67 atoms): 327 to 548 s each on 16 vCPUs (AMD EPYC, AMD EPYC 9755).", "RPBE single point, with a search for lower electronic states, 3 runs (64 to 67 atoms): 336 to 571 s each on 16 vCPUs (AMD EPYC, AMD EPYC 9755).", "rev-vdW-DF2 single point of a molecule in the DFT code, with a search for lower electronic states (3 atoms): 26 s on 8 vCPUs (Intel Xeon).", "RPBE single point of a molecule in the DFT code, with a search for lower electronic states (3 atoms): 15 s on 8 vCPUs (Intel Xeon).", "r²SCAN+rVV10 force constants by finite differences in the DFT code, 2 runs (64 to 67 atoms): 219 to 1,206 s each on 16 vCPUs (AMD EPYC).", "r²SCAN+rVV10 force constants by finite differences in the DFT code (3 atoms): 111 s on 8 vCPUs (Intel Xeon)."]}